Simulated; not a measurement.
{"formula": "NaTlFe2Cl8", "space_group": "C2/m", "property": "electric field gradients and quadrupole couplings", "method": {"name": "r²SCAN+U+rVV10 (U = 2.5 eV on Fe)", "program": "dft", "known_error": "In our tests on 74 crystals, none a known magnet or with a U, 83 quadrupole couplings lay typically 10% from the measured ones, but small ones can be far off, and in four salts with nearly degenerate d orbitals Fe's Mössbauer splittings were mostly 1.6 to 3 times too large."}, "notes": ["The gradients are for atoms at rest. Vzz is the tensor's principal value of largest size. A coupling is the size of eQVzz/h, for the isotope's tabulated quadrupole moment Q (Stone, IAEA, INDC(NDS)-0833, 2021). A site's number counts its element's sites in the structure's order.", "Spin–orbit coupling is left out, which can move the gradients at and beside Tl. In our tests it moved some heavy elements' by next to nothing, and Bi's in Bi₂Se₃ by over half.", "We haven't compared a gradient at Tl with measurement, so the known error doesn't cover it.", "The gradients are those of the magnetic state, whose order, uneven filling of the orbitals or slight distortion can give a site a gradient or an asymmetry that the structure's symmetry forbids. Where it makes a site's atoms differ, the largest is given. An NQR line leaves out the hyperfine field of that order, which would split it.", "The remaining notes are on the crystal's structure and ground state.", "In our tests on five chlorides and bromides, the gap in r²SCAN with a U was up to 1.5 eV too narrow.", "r²SCAN+U+rVV10 can choose the wrong magnetic order, or give one to a crystal that really has none."], "structure": {"cell": {"a": 10.137, "b": 7.298, "c": 9.294, "beta": 97.72}, "sites": [["Na", "2a", 0, 0, 0], ["Tl", "2c", 0, 0, 0.5], ["Fe", "4i", 0.4045, 0, 0.226], ["Cl", "4i", 0.2703, 0, 0.0202], ["Cl", "4i", 0.3132, 0, 0.4279], ["Cl", "8j", -0.033, 0.2525, 0.7727]], "relaxed_in": "r²SCAN+U+rVV10 (U = 2.5 eV on Fe)", "starting_structure": "a calculated one from the Alexandria database"}, "values": {"sites": {"Na": {"Vzz_1e21_V_per_m2": -0.31, "asymmetry": 0.13, "isotope": "23Na", "quadrupole_coupling_size_MHz": 0.792, "highest_NQR_line_MHz": 0.397}, "Tl": {"Vzz_1e21_V_per_m2": -10.1, "asymmetry": 0.74}, "Fe": {"Vzz_1e21_V_per_m2": -2.33, "asymmetry": 0.27}, "Cl1": {"Vzz_1e21_V_per_m2": 10.4, "asymmetry": 0.21, "Vzz_axis": "towards a neighbouring Fe", "isotope": "35Cl", "quadrupole_coupling_size_MHz": 20.5, "highest_NQR_line_MHz": 10.3}, "Cl2": {"Vzz_1e21_V_per_m2": 10.1, "asymmetry": 0.01, "Vzz_axis": "towards a neighbouring Fe", "isotope": "35Cl", "quadrupole_coupling_size_MHz": 19.9, "highest_NQR_line_MHz": 9.97}, "Cl3": {"Vzz_1e21_V_per_m2": 9.52, "asymmetry": 0.17, "Vzz_axis": "towards a neighbouring Fe", "isotope": "35Cl", "quadrupole_coupling_size_MHz": 18.8, "highest_NQR_line_MHz": 9.45}}}, "ground_state": {"method": "r²SCAN+U+rVV10", "program": "dft", "energy_above_hull_meV_per_atom": 25, "magnetic_order": "antiferromagnetic"}, "notes_on_the_results": {"notes": ["By Löwdin's projections, Cl1's p orbital along the axis of Vzz holds 1.75 electrons, and the two across it 1.91 each on average; Cl2's p orbital along the axis of Vzz holds 1.73 electrons, and the two across it 1.89 each on average; Cl3's p orbital along the axis of Vzz holds 1.75 electrons, and the two across it 1.90 each on average. These counts move charge from anions to cations, so they compare only between sites with like neighbours, and to about 0.03 electron. In our tests an imbalance of under 0.2 electron followed the gradient poorly."]}, "run_times": {"this_property": ["r²SCAN+U+rVV10 single point with electric field gradients (24 atoms, 64 k-points, spin-polarised): 80 s on 16 vCPUs (Intel Xeon).", "r²SCAN+U+rVV10 single point (24 atoms, 64 k-points, spin-polarised): 2.4 min on 16 vCPUs (Intel Xeon).", "Together these used 60 vCPU-minutes."]}}